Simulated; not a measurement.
{"formula": "C9H13Ga", "space_group": "P-1", "property": "relaxed structure and formation energy", "method": {"name": "r²SCAN+rVV10", "program": "dft", "known_error": "On molecular and organic crystals with hydrogen in our tests, none with a Hubbard U, it put 14 formation energies 0.1 eV per atom below their measured enthalpies, and made volumes 5% too small, on average. Its competing phases and elements may have used any of our builds. Put on one zero, their energies agreed within 0.13 meV per atom in nine of ten, but about one magnetic run in fifty ended in another state."}, "notes": ["The hull is built from a list of measured and predicted phases of these elements, in the same method. Most of those were relaxed by a learned potential and then loosely by DFT, which in a few left the potential's cell as it was.", "The formation energy leaves out zero-point energy, which matters with so much hydrogen.", "The cohesive energy is relative to free atoms, and not to free molecules.", "An organic compound can lie far above the hull and still keep, since its bonds change only over high barriers.", "The groups are judged by their atoms' distances, and leave out bonds to metals.", "A label such as C1 counts that element's sites, in the structure's order.", "Our list of phases has no other structure of this formula, so none was compared.", "In a crystal of molecules, the gap in r²SCAN+rVV10 was typically 35 to 45% narrower than by G₀W₀ in our tests."], "values": {"formation_energy_eV_per_atom": -0.055, "energy_above_hull_meV_per_atom": 127, "cohesive_energy_eV_per_atom": 4.52, "band_gap_eV": 3.73, "gap_is_direct": true, "least_direct_gap_eV": 3.73, "density_g_per_cm3": 1.51, "volume_Å3_per_atom": 9.12, "magnetic_order": "none", "covalent_groups_of_non_metals_per_formula_unit": {"C7H7": 1, "CH3": 2}, "dimensions_of_bonding": 0, "is_polar": false, "nearest_neighbours_Å": {"C–H": 1.09, "C–C": 1.39, "Ga–C": 1.96}, "neighbours": {"Ga": "3 C (2 at 1.96 and 1 at 1.98 Å) [GaC₃ trigonal plane]", "C1": "2 C at 1.40 Å (117° apart) and 1 Ga at 1.98 Å", "C2, C3, C5 and C7": "1 H at 1.09 Å and 2 C at 1.39 to 1.40 Å (C–C–C 121 to 122°)", "C4 and C9": "3 H at 1.09 Å and 1 Ga at 1.96 Å", "C6": "3 C (1 at 1.39, 1 at 1.40 and 1 at 1.50 Å)", "C8": "3 H at 1.09 Å and 1 C at 1.50 Å", "H1, H2, H3, H4, H5, H6, H7, H8, H9, H10, H11, H12 and H13": "1 C at 1.09 Å"}, "lowest_mixture_of_other_formulas": [{"formula": "CH4", "space_group": "I-43m", "share_of_atoms": 0.707, "formation_energy_eV_per_atom": -0.258, "structure_is_from": "the Materials Project"}, {"formula": "C", "share_of_atoms": 0.25}, {"formula": "Ga", "share_of_atoms": 0.043}], "energy_above_that_mixture_meV_per_atom": 127}, "measured": ["Measured at 100 K: a = 7.020 Å, b = 7.121 Å, c = 10.309 Å, α = 72.70°, β = 76.90° and γ = 65.77° (Jutzi et al., Organometallics, 2008; COD 4070823). The relaxed volume is 5.8% smaller. In the measured cell, the relaxed fractional coordinates put every atom but H within 0.10 Å of its measured place, and every H within 0.26 Å. A measured place of H is often rough, above all where it was found with X-rays, which hardly see H and put it too near the atom that it is bonded to.", "Measured: volume 9.68 Å³/atom (100 K, diffraction)."], "structure": {"cell": {"a": 6.798, "b": 6.938, "c": 10.316, "alpha": 72.48, "beta": 76.66, "gamma": 65.72}, "sites": [["Ga", "2i", 0.1025, 0.2658, 0.3594], ["C", "2i", 0.0409, 0.7578, 0.4498], ["C", "2i", 0.0519, 0.257, 0.6529], ["C", "2i", 0.049, 0.7557, 0.2123], ["C", "2i", 0.072, 0.6753, 0.7851], ["C", "2i", 0.2397, 0.7882, 0.4105], ["C", "2i", 0.247, 0.7855, 0.1747], ["C", "2i", 0.3401, 0.8032, 0.2757], ["C", "2i", 0.3568, 0.7972, 0.0304], ["C", "2i", 0.4074, 0.2357, 0.332], ["H", "2i", 0.0259, 0.2585, 0.8649], ["H", "2i", 0.019, 0.352, 0.1132], ["H", "2i", 0.1178, 0.8142, 0.7721], ["H", "2i", 0.207, 0.2791, 0.6276], ["H", "2i", 0.2224, 0.5337, 0.7796], ["H", "2i", 0.281, 0.7472, 0.9706], ["H", "2i", 0.32, 0.7971, 0.4872], ["H", "2i", 0.3478, 0.9629, 0.9788], ["H", "2i", 0.4206, 0.3607, 0.3697], ["H", "2i", 0.4729, 0.2568, 0.224], ["H", "2i", 0.4938, 0.8276, 0.2486], ["H", "2i", 0.5097, 0.0774, 0.3871], ["H", "2i", 0.4706, 0.3066, 0.9725]], "relaxed_in": "r²SCAN+rVV10", "before_relaxation": {"source": "a measured one from the Crystallography Open Database", "space_group": "P-1", "cell": {"a": 7.02, "b": 7.121, "c": 10.309, "alpha": 72.7, "beta": 76.9, "gamma": 65.77}, "sites": [["Ga", "2i", 0.1017, 0.2665, 0.3588], ["C", "2i", 0.0409, 0.7556, 0.4519], ["C", "2i", 0.0477, 0.2515, 0.6557], ["C", "2i", 0.0528, 0.7602, 0.2118], ["C", "2i", 0.0649, 0.676, 0.7874], ["C", "2i", 0.2377, 0.7769, 0.4156], ["C", "2i", 0.2475, 0.7821, 0.1789], ["C", "2i", 0.3383, 0.7911, 0.2824], ["C", "2i", 0.3568, 0.7938, 0.0356], ["C", "2i", 0.3981, 0.2334, 0.3322], ["H", "2i", 0.0116, 0.2467, 0.8575], ["H", "2i", 0.0161, 0.3544, 0.1234], ["H", "2i", 0.0984, 0.8, 0.7796], ["H", "2i", 0.1811, 0.2647, 0.6365], ["H", "2i", 0.1957, 0.5538, 0.7791], ["H", "2i", 0.3002, 0.7343, 0.9858], ["H", "2i", 0.3042, 0.7818, 0.4846], ["H", "2i", 0.3336, 0.9418, 0.9894], ["H", "2i", 0.4106, 0.3468, 0.3609], ["H", "2i", 0.4529, 0.2407, 0.2353], ["H", "2i", 0.4705, 0.8071, 0.2619], ["H", "2i", 0.4791, 0.096, 0.3871], ["H", "2i", 0.492, 0.2872, 0.9622]]}}, "notes_on_the_results": {"notes": ["DFT reaches this structure both by itself and after a learned potential has taken the relaxation's first steps. No distortion of lower symmetry was looked for, except any that an order of spins or orbitals brings, so the crystal may be unstable against one.", "Its volume ends 6% smaller than in the measured structure from which it began. The calculation leaves out thermal and zero-point expansion.", "The strongest bonds, judged by their lengths, form separate GaC₉H₁₃ groups, and the shortest contact between those is H–H at 2.25 Å. Between atoms other than H it is Ga–C at 2.96 Å.", "The formation energy is relative to α-Ga, graphite and H₂ molecules.", "No moments survive from a start with parallel spins.", "The band gap is direct, at the zone-boundary point k = (0, 0, 0.5). Here k is in the reciprocal axes of the conventional cell."]}, "run_times": {"relaxation_and_ground_state": ["The learned potential PET-MAD, first guess at the structure, which DFT may not use (46 atoms): 44 s on 4 vCPUs (AMD EPYC).", "r²SCAN+rVV10 single point, 2 runs (46 atoms, 24 k-points, spin-polarised): 16 to 23 s each on 16 vCPUs.", "r²SCAN+rVV10 relaxation, 4 runs (46 atoms): from 6 s (24 k-points, 2 steps) to 20 s (24 k-points, 13 steps) on 16 vCPUs, summing to 51 s.", "r²SCAN+rVV10 single point with band energies, 2 runs (46 atoms, 24 k-points): 8 s (bands at 30 k-points) and 10 s (bands at 115 k-points) on 16 vCPUs.", "Together these used 32 vCPU-minutes."]}}